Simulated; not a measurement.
{"material": "amorphous SiO₂/largely crystalline HfO₂ with an oxide layer of 50% Ge and 50% V, at 3.6×10¹⁴ cations/cm²", "family": "thinner and thicker dipole layers between amorphous silica and largely crystalline hafnia", "design": {"dopant": "V", "codopant": "Ge", "share": 50, "cations": 4}, "added_cations_1e14_per_cm2": {"Ge": 1.81, "V": 1.81}, "method": "Learned potentials made this structure. NEP89 quenched the two films, and PET-MAD relaxed them, and then, with every mass set to 25 u, melted the middle of the stack at 5000 K, held it at 3200 K for 4.5 ps, cooled it to 1400 K in 9 ps and then to 100 K, and relaxed it. r²SCAN at 500 eV (PAW, Γ point, dipole correction) then relaxed it for up to 12 steps, towards 0.12 eV/Å. Atoms tagged 0 stayed where the potentials put them, and those tagged 2 moved as one body. The undoped stacks' and crystalline oxides' values were calculated beforehand in the DFT code, with the same PAW files. A threshold shift is the vacuum step of a blank, which is the same stack with a layer of HfO₂, less this stack's. The blank's layer has as many cations as this one. What HSE06 adds to the blank is taken from a blank with eight. No cell was tested for whether bonds still join the silica to the hafnia.", "check_against_measurements": "At this dose the method failed its check. With La, Al and Y, mean shifts from the blank were 0.165 V off, where predicting no shift gives 0.166, though the three came out in the measured order. From the stack with no layer, which wasn't the check's zero, they were 0.05 V off. The measured values were interpolated or scaled from other doses, and the other elements and quantities are unchecked at this one. No measured shift was compared for Ge. No measured shift was compared for V.", "limits": "There is no silicon channel, gate metal or fixed charge, and the layer was put at the interface by hand. The potentials have no explicit long-range electrostatics. PET-MAD's energies favour large dipoles more than r²SCAN's do, so it probably exaggerates differences between layers. The slab's free faces can set its gap. The melt's height is fixed by an assumed volume for each oxide, which the added thickness mostly repeats.", "note": "This is one small glass. Its step scatters from glass to glass by 0.6 to 1.2 V, depending on the layer, so only the mean of many is a prediction. A state's shares are as the DFT code divides it among the atoms, and another division would give other shares.", "zero_of_the_shifts": "The blank only adds HfO₂ to HfO₂, which should shift nothing, yet its vacuum step lies 0.21 ± 0.05 V from that of the stack with no layer, for an unknown cause. So the zero of these shifts is unsure by about that much, and those from the blank were mostly more negative than the measured ones. This layer's mean shift is negative from the blank and positive from the stack with no layer, so the calculation doesn't show which way it moves a threshold.", "threshold_shift_of_all_cells_V": {"mean": -0.14, "standard_error": 0.072, "cells": 121, "mean_from_the_stack_with_no_layer": 0.063}, "r2SCAN": {"vacuum_step_hafnia_less_silica_eV": -1.762, "slab_gap_eV": 2.682, "highest_filled_state_shares": {"Si": 0.0, "O": 0.95, "Hf": 0.03, "Ge": 0.01, "V": 0.0}, "lowest_empty_state_shares": {"Si": 0.0, "O": 0.26, "Hf": 0.04, "Ge": 0.0, "V": 0.7}, "threshold_shift_V": 0.217, "largest_force_left_eV_per_angstrom": 0.114, "dopants": {"Ge": {"effective_coordination_number": 4.42, "oxygen_bond_angstrom": 1.793, "share_of_its_oxygens_on_Si": 0.22, "share_of_its_oxygens_on_Hf": 0.78}, "V": {"effective_coordination_number": 4.03, "oxygen_bond_angstrom": 1.759, "share_of_its_oxygens_on_Si": 0.0, "share_of_its_oxygens_on_Hf": 1.0}}, "Si_O_Si_bridges": 45, "oxygens_on_one_Si": 6, "O_O_bonds": 0}, "structure_from_the_learned_potentials": {"cell_angstrom": [10.5, 10.5, 28.0], "elements": "Si O Si Si Si O O O O Si O O Si O O O O O Si O O Si O O Si Si O Si O Si O O O O Si O O Si O Si O O O Si Si O Si Si Si O Si O O O Si O O O O O O O O Si O O O O O Si O O O Hf Hf Hf Hf Hf Hf O Hf O Hf O O O O O Hf Hf O O O O Hf O O O Hf O O O O O Hf O O O O Hf Hf Hf Hf O O O O O O O O Hf O Hf O O O Hf O O O O Hf O O O O Hf O Hf O O Hf O O Ge Ge O O O O V O V O O O", "tags": "1111011000111011111000110010011000100100011110010011110001100100001101111212212111112121222112222111121212112122121122111121122111221122222212221111111111111", "positions_angstrom": [[9.93, 7.583, 11.568], [7.671, 10.184, 11.629], [6.312, 9.347, 11.225], [2.718, 7.941, 9.334], [8.864, 7.868, 6.362], [9.635, 1.791, 11.793], [0.267, 6.245, 11.04], [5.533, 2.681, 6.699], [7.373, 4.471, 6.059], [2.384, 2.802, 8.915], [2.743, 8.895, 13.473], [9.244, 3.877, 10.286], [4.32, 4.892, 11.64], [10.433, 10.126, 8.59], [3.23, 9.466, 9.22], [8.522, 1.221, 9.676], [9.168, 8.098, 10.26], [3.33, 1.657, 9.68], [7.922, 7.523, 9.409], [9.747, 3.645, 5.41], [7.304, 3.575, 8.503], [9.928, 2.061, 5.79], [5.782, 8.514, 12.517], [0.541, 8.682, 12.043], [4.35, 5.27, 8.819], [6.373, 3.944, 7.21], [2.624, 7.725, 10.963], [0.784, 9.171, 7.578], [3.167, 4.187, 8.7], [1.297, 5.349, 11.922], [0.528, 3.962, 12.259], [6.188, 0.344, 5.68], [8.029, 0.079, 7.526], [1.421, 7.861, 8.263], [10.399, 3.044, 11.048], [2.064, 2.247, 7.451], [4.922, 0.519, 8.033], [5.906, 2.543, 12.89], [10.311, 8.581, 6.441], [8.949, 4.845, 6.192], [3.718, 6.763, 8.898], [1.661, 6.443, 13.141], [7.8, 8.889, 15.281], [8.49, 4.55, 9.053], [4.167, 0.276, 9.43], [1.906, 10.106, 6.895], [2.13, 1.106, 6.318], [8.183, 1.192, 11.253], [5.07, 1.144, 6.533], [5.334, 5.141, 7.55], [5.483, 7.194, 13.448], [9.07, 7.326, 12.878], [5.193, 10.394, 10.643], [7.825, 5.923, 9.601], [7.746, 10.481, 5.92], [3.649, 1.097, 5.734], [9.071, 6.394, 5.687], [5.102, 5.015, 10.228], [5.103, 1.308, 13.606], [9.815, 1.931, 7.419], [0.899, 1.515, 5.32], [9.594, 2.554, 14.968], [9.45, 4.824, 7.749], [9.256, 0.728, 8.358], [8.181, 7.773, 7.847], [7.981, 8.925, 5.48], [4.153, 3.171, 15.256], [6.931, 2.117, 11.688], [8.751, 1.072, 5.203], [1.948, 7.991, 12.407], [6.625, 8.291, 10.009], [1.062, 2.829, 9.904], [1.474, 9.337, 18.189], [7.085, 9.218, 22.368], [3.598, 1.169, 14.927], [8.835, 6.634, 21.269], [5.333, 1.383, 21.266], [3.436, 5.468, 18.713], [5.333, 6.632, 21.27], [3.0, 5.294, 16.696], [7.304, 5.875, 18.381], [0.116, 0.447, 16.397], [8.015, 3.902, 15.304], [3.165, 1.622, 16.944], [1.832, 0.013, 22.738], [6.841, 3.446, 13.858], [0.088, 5.226, 20.79], [1.904, 6.756, 19.145], [0.084, 9.221, 22.369], [1.833, 6.633, 21.274], [0.081, 10.475, 20.785], [9.398, 9.301, 18.41], [2.001, 4.014, 18.876], [3.582, 10.47, 20.782], [0.084, 3.969, 22.371], [7.085, 2.496, 20.979], [1.832, 2.819, 22.794], [5.361, 6.212, 19.077], [8.465, 7.067, 14.728], [5.567, 1.162, 19.104], [9.046, 6.605, 19.168], [8.835, 8.07, 22.796], [1.829, 1.167, 19.203], [5.333, 0.011, 22.739], [7.219, 2.174, 18.35], [0.085, 7.751, 20.979], [8.234, 4.001, 18.654], [8.831, 1.357, 19.217], [8.832, 0.012, 22.743], [0.194, 7.637, 18.252], [8.835, 1.383, 21.268], [3.584, 9.219, 22.367], [6.361, 9.602, 18.962], [1.834, 8.073, 22.797], [7.139, 2.662, 16.506], [7.532, 5.587, 16.411], [7.086, 10.469, 20.783], [3.583, 7.745, 20.981], [4.556, 9.113, 18.571], [7.29, 0.046, 17.484], [3.467, 9.865, 15.977], [3.142, 10.425, 18.245], [0.083, 2.503, 20.976], [0.056, 0.532, 18.458], [9.647, 7.735, 16.498], [7.085, 7.746, 20.98], [8.831, 5.261, 22.74], [1.06, 5.567, 15.652], [4.553, 3.758, 17.928], [9.705, 5.342, 14.864], [5.334, 2.819, 22.793], [3.58, 5.218, 20.787], [0.05, 4.134, 18.805], [1.704, 1.44, 14.508], [7.081, 5.22, 20.785], [3.583, 2.496, 20.979], [5.332, 5.26, 22.743], [3.582, 3.967, 22.37], [8.835, 2.82, 22.796], [1.831, 1.385, 21.265], [4.665, 7.562, 14.821], [5.334, 8.07, 22.794], [7.084, 3.967, 22.368], [1.834, 5.262, 22.75], [0.015, 2.52, 17.617], [3.154, 8.354, 15.126], [8.293, 9.017, 16.944], [1.505, 3.595, 15.849], [6.786, 6.425, 13.943], [2.719, 4.896, 11.318], [1.843, 7.452, 15.801], [3.403, 3.474, 16.712], [4.726, 3.491, 12.297], [0.472, 1.998, 15.712], [4.582, 6.165, 12.582], [7.136, 7.996, 17.936], [0.244, 5.588, 17.453]]}, "structure_after_r2SCAN": {"cell_angstrom": [10.5, 10.5, 28.0], "elements": "Si O Si Si Si O O O O Si O O Si O O O O O Si O O Si O O Si Si O Si O Si O O O O Si O O Si O Si O O O Si Si O Si Si Si O Si O O O Si O O O O O O O O Si O O O O O Si O O O Hf Hf Hf Hf Hf Hf O Hf O Hf O O O O O Hf Hf O O O O Hf O O O Hf O O O O O Hf O O O O Hf Hf Hf Hf O O O O O O O O Hf O Hf O O O Hf O O O O Hf O O O O Hf O Hf O O Hf O O Ge Ge O O O O V O V O O O", "tags": "1111011000111011111000110010011000100100011110010011110001100100001101111212212111112121222112222111121212112122121122111121122111221122222212221111111111111", "positions_angstrom": [[10.012, 7.614, 11.488], [7.724, 10.256, 11.628], [6.366, 9.428, 11.214], [2.734, 7.955, 9.318], [8.864, 7.868, 6.362], [9.722, 1.818, 11.78], [0.406, 6.297, 11.015], [5.533, 2.681, 6.699], [7.373, 4.471, 6.059], [2.384, 2.802, 8.915], [2.79, 9.014, 13.438], [9.268, 3.916, 10.29], [4.432, 4.98, 11.661], [10.433, 10.126, 8.59], [3.246, 9.479, 9.217], [8.57, 1.258, 9.665], [9.272, 8.106, 10.165], [3.323, 1.659, 9.687], [7.961, 7.536, 9.41], [9.747, 3.645, 5.41], [7.304, 3.575, 8.503], [9.928, 2.061, 5.79], [5.812, 8.643, 12.518], [0.586, 8.721, 12.032], [4.35, 5.27, 8.819], [6.373, 3.944, 7.21], [2.681, 7.768, 10.96], [0.784, 9.171, 7.578], [3.167, 4.187, 8.7], [1.384, 5.395, 11.936], [0.576, 4.028, 12.24], [6.188, 0.344, 5.68], [8.029, 0.079, 7.526], [1.421, 7.861, 8.263], [10.438, 3.1, 11.043], [2.064, 2.247, 7.451], [4.922, 0.519, 8.033], [6.181, 2.738, 12.825], [10.311, 8.581, 6.441], [8.949, 4.845, 6.192], [3.718, 6.763, 8.898], [1.758, 6.528, 13.163], [8.102, 9.195, 15.062], [8.49, 4.559, 9.054], [4.176, 0.294, 9.431], [1.906, 10.106, 6.895], [2.13, 1.106, 6.318], [8.27, 1.241, 11.236], [5.07, 1.144, 6.533], [5.334, 5.141, 7.55], [5.571, 7.322, 13.446], [9.072, 7.326, 12.721], [5.23, 10.447, 10.625], [7.84, 5.938, 9.614], [7.746, 10.481, 5.92], [3.649, 1.097, 5.734], [9.071, 6.394, 5.687], [5.137, 5.062, 10.211], [5.516, 1.481, 13.614], [9.815, 1.931, 7.419], [0.899, 1.515, 5.32], [9.954, 2.815, 14.763], [9.45, 4.824, 7.749], [9.256, 0.728, 8.358], [8.181, 7.773, 7.847], [7.981, 8.925, 5.48], [4.508, 3.5, 15.053], [7.057, 2.242, 11.557], [8.751, 1.072, 5.203], [2.015, 8.082, 12.391], [6.702, 8.336, 10.04], [1.079, 2.874, 9.897], [1.952, 9.717, 18.045], [7.528, 9.618, 22.128], [3.945, 1.469, 14.814], [9.278, 7.034, 21.03], [5.776, 1.782, 21.027], [3.878, 5.853, 18.47], [5.776, 7.032, 21.031], [3.373, 5.633, 16.458], [7.756, 6.221, 18.201], [0.54, 0.743, 16.185], [8.381, 4.172, 15.073], [3.603, 1.968, 16.786], [2.275, 0.413, 22.498], [7.196, 3.694, 13.642], [0.531, 5.626, 20.55], [2.341, 7.113, 18.903], [0.527, 9.621, 22.129], [2.276, 7.032, 21.034], [0.524, 10.875, 20.545], [9.883, 9.627, 18.11], [2.454, 4.376, 18.623], [4.025, 10.87, 20.543], [0.527, 4.369, 22.131], [7.528, 2.895, 20.739], [2.274, 3.219, 22.555], [5.797, 6.594, 18.858], [8.63, 7.292, 14.64], [5.984, 1.522, 18.88], [9.494, 6.979, 18.933], [9.278, 8.47, 22.556], [2.255, 1.575, 18.989], [5.776, 0.411, 22.5], [7.653, 2.511, 18.145], [0.528, 8.151, 20.739], [8.675, 4.331, 18.447], [9.282, 1.71, 18.988], [9.275, 0.412, 22.504], [0.703, 7.992, 17.875], [9.278, 1.783, 21.029], [4.027, 9.618, 22.128], [6.819, 9.927, 18.751], [2.277, 8.472, 22.558], [7.545, 2.956, 16.305], [7.914, 5.859, 16.239], [7.529, 10.868, 20.544], [4.026, 8.145, 20.742], [5.021, 9.468, 18.364], [7.742, 0.386, 17.28], [3.768, 10.168, 15.835], [3.609, 10.815, 18.131], [0.526, 2.903, 20.736], [0.502, 0.87, 18.242], [9.945, 8.014, 16.232], [7.528, 8.145, 20.74], [9.274, 5.661, 22.501], [1.37, 5.83, 15.411], [5.006, 4.15, 17.678], [10.003, 5.599, 14.701], [5.777, 3.219, 22.553], [4.023, 5.618, 20.548], [0.495, 4.464, 18.601], [2.081, 1.756, 14.297], [7.524, 5.619, 20.545], [4.026, 2.896, 20.74], [5.775, 5.66, 22.503], [4.025, 4.367, 22.131], [9.278, 3.22, 22.557], [2.274, 1.784, 21.025], [4.729, 7.701, 14.799], [5.777, 8.47, 22.554], [7.527, 4.367, 22.129], [2.277, 5.662, 22.51], [0.451, 2.847, 17.383], [3.316, 8.648, 15.098], [8.704, 9.36, 16.697], [1.882, 3.91, 15.604], [6.891, 6.625, 13.977], [2.821, 4.924, 11.408], [2.028, 7.793, 15.908], [3.806, 3.853, 16.517], [4.906, 3.607, 12.322], [0.852, 2.302, 15.497], [4.697, 6.269, 12.577], [7.57, 8.336, 17.719], [0.618, 5.886, 17.239]]}, "run_times": ["melt and quench of 2 cells with the learned potential PET-MAD, 64 runs (157 atoms): 1,964 to 4,456 s each on 4 vCPUs (AMD EPYC, Intel Xeon).", "r²SCAN relaxation, 128 runs (157 atoms): 90 to 927 s each on 16 vCPUs (AMD EPYC, Intel Xeon).", "HSE06 single point, 4 runs (157 atoms): 409 to 701 s each on 16 vCPUs (AMD EPYC)."]}